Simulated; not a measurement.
{"formula": "LiMn5Cl12", "space_group": "C2/m", "property": "magnetic ordering temperature, exchange couplings and magnons", "method": {"name": "r²SCAN+U+rVV10 (U = 1.7 eV on Mn) fit to collinear orders' energies, with a classical Monte Carlo", "program": "The DFT code and UppASD 6.0.2", "known_error": "On oxides and fluorides with a U it was mostly too low, and came within a quarter of the measured ordering temperature for 7 of 9 in our first test but only 1 of 11 in a second, where it gave 0.1 to 2 times the measured one, and it was far too high for a ferromagnetic iodide."}, "notes": ["These values belong to the calculated collinear order, which may well not be the real one, and another order would have others.", "The couplings are from the energies of collinear orders, with the relaxed crystal held. 36 runs were made, in cells of up to 36 atoms. The k-meshes have 48 to 108 points. The order's distortion, which is averaged out of the structure, is left out of these runs too. It lowers the calculated order, so the model can understate that order's stability and its ordering temperature.", "The Curie–Weiss temperature is much rougher than an ordering temperature, and can have the wrong sign where couplings compete.", "With a U the couplings and magnons may still be too strong. Classical spins order too low, which can hide that in the temperature.", "An element's sites are numbered as they come in the structure.", "The remaining notes are on the crystal's structure and ground state.", "In our tests on five chlorides and bromides, the gap in r²SCAN with a U was up to 1.5 eV too narrow.", "r²SCAN+U+rVV10 can choose the wrong magnetic order, or give one to a crystal that really has none."], "caution": "Some of these results are doubtful; see the notes after them.", "values": {"curie_temperature_K": null}, "structure": {"cell": {"a": 6.29, "b": 11.016, "c": 11.766, "beta": 80.36}, "sites": [["Li", "2a", 0, 0, 0], ["Mn", "2d", 0, 0.5, 0.5], ["Mn", "4g", 0, 0.3355, 0], ["Mn", "4h", 0, 0.1665, 0.5], ["Cl", "4i", 0.1279, 0, 0.6218], ["Cl", "4i", 0.3028, 0, 0.1188], ["Cl", "8j", 0.1281, 0.3333, 0.6212], ["Cl", "8j", 0.2162, 0.1716, 0.8838]], "relaxed_in": "r²SCAN+U+rVV10 (U = 1.7 eV on Mn)", "starting_structure": "a guess, made by putting other elements into another crystal's structure, and relaxing or resizing it with learned potentials"}, "ground_state": {"method": "r²SCAN+U+rVV10", "program": "dft", "energy_above_hull_meV_per_atom": 9, "magnetic_order": "ferromagnetic", "kind_of_order_is_decided_in_this_method": false}, "notes_on_the_results": {"notes": ["The fit is too poor for any of the figures below to be given as a value. Such a misfit comes from couplings of more than two spins, from orbitals that are filled differently in different orders, or from longer couplings than could be fitted.", "They are fitted to E = −Σ J e·e over pairs of unit vectors, so a positive J favours parallel spins. There are 7 couplings, out to 6.2 Å, which take in those of longer bonds. Of the couplings, 5 are too small to tell from none, and taken as none. The fit has no separate term for one bond within that reach, at 6.17 Å, so its coupling is either missing or taken in by others. The fit misses the energies by 2.0 meV per spin, where those energies span 19 meV per spin. The spins are Mn1 5.0, Mn2 4.5 and Mn3 5.0 μB, by the orders' net moments. In this method it is a metal, whose couplings can reach much further than these cells show, so the fit is rougher than an insulator's.", "The chief couplings in meV, each with the first atom's number of such neighbours: Mn2–Mn2 +15.2 (1 at 3.62 Å), +10.6 (2 at 3.67 Å).", "All of one atom's couplings add up to: Mn1 0.00, Mn2 +36.3, Mn3 0.00 meV.", "In the model this order is stable against every small turn, so no spiral, canting or other order lies lower.", "In a classical Monte Carlo (UppASD) it orders at 49 K, against 140 K in mean field. In one direction its order has next to no stiffness, since its layers or chains are hardly coupled or since couplings cancel, and a lone layer or chain of such spins never quite orders. So the Monte Carlo's figure is only an estimate: the temperature at which the order spreads across the finite sample that was simulated, or across one of its layers. Whether and where the real crystal orders would depend on its anisotropy and on quantum fluctuations, which are left out. The Curie–Weiss temperature is +49 K.", "Magnons, by UppASD's linear spin-wave theory without anisotropy: their band is 32 meV wide, and some spins twist almost freely, at least in one direction, so no stiffness is given for the long waves. The higher magnons would be broadened by the electrons' spin flips.", "With the same couplings, quantum spins that all had one S would have mean-field and Curie–Weiss temperatures (S + 1)/S times as large as these classical ones. But the model's moments differ in size, and if the real spins do too, no such factor holds.", "The remaining notes are on the crystal's structure and ground state.", "The magnetic order is undecided, since the lowest states are too close to rank with confidence.", "A distortion to a lower symmetry strains the crystal by up to 1.4% and shifts atoms by up to 0.06 Å, which is averaged out in the structure that is given."]}, "run_times": {"this_property": ["r²SCAN+U+rVV10 single point, 36 runs (spin-polarised): from 22 s (18 atoms, 108 k-points) to 2.0 min (36 atoms, 54 k-points) on 16 vCPUs, summing to 37 min.", "UppASD, classical Heisenberg Monte Carlo temperature scan with the model's ground state and spin waves (10 spins and 6 couplings per cell, supercells of some thousands of spins): 37 s on 16 vCPUs (Intel Xeon).", "Together these used 10 vCPU-hours."]}}